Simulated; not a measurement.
{"material": "amorphous AlGaO₃ on 4H-SiC", "family": "amorphous insulators on GaN and silicon carbide", "design": {"channel": "4H-SiC", "host": "Al", "guest": "Ga", "share": 0.5, "nitrogen": 0}, "what": "one periodic stack of amorphous AlGaO₃ and 4H-SiC(0001), with two interfaces", "formula": "Al23Ga23C120H24O81Si120", "method": "Quenched from the melt with the learned potential PET-MAD, and partly relaxed in r²SCAN with the channel's inner planes held. The barriers use this stack's line-up, HSE06 edges for the channel, and dielectric-dependent PBE0 edges for the vibrating glass. The channel is two mirrored halves, whose backs are capped with hydrogen and face each other across a gap.", "check_against_measurements": {"summary": "Barriers for holes were compared with 18 photoemission values from three groups, mostly of simple oxides on GaN. A change of insulator within one group's values was 0.63 eV off, against 1.03 eV for predicting no change, but among the metal oxides alone it was hardly better than predicting no change. Barriers for electrons failed the same check (1.6 eV off, no better than no change), and oxynitrides, the interface's own dipole and the other properties are unchecked.", "properties": {"barrier for holes": {"bar": "missed, with an error in a change of 0.63 eV, where 0.5 was allowed and predicting no change gives 1.03", "least_change_taken_as_resolved": "0.65 eV"}}, "failed": {"barrier for electrons": "an error in a change of 1.63 eV, against a bar of 0.50 and 1.60 for predicting no change"}}, "known_limit": "Against 12 measured cases on GaN and SiC, ten of this method's conduction edges were within about 0.8 eV, as often high as low. MgO's was about 3 eV too low, and that of an oxide of Al and Ti 1.5 eV too high. So a change in the barrier for electrons between insulators was no better than predicting none.", "caveats": ["By our own rule, a cell is partly crystallised if its cations' strongest Bragg peak is over half a perfect crystal's. Glassy ones have 0.15 to 0.4 of it, and some lie between.", "The hybrid's gaps of these glasses can miss those of real films by about 2 eV either way. Silica's is 9.9 eV against a measured 8.9 (Afanas'ev and Stesmans, 2000), and MgO's barriers on GaN are 2.3 eV for holes and 0.1 for electrons, against a measured 1.2 and 2.8 (Supardan and colleagues, 2019)."], "against_photoemission": "This very pair wasn't compared. In the check's Al₂O₃ on 4H-SiC, the insulator's conduction edge over the channel's valence edge is 0.82 eV below one group's measured value, and the barrier for holes is 0.71 eV above one group's measured value. In the check's Al₂Hf₂O₇ on 4H-SiC, the insulator's conduction edge over the channel's valence edge is 0.24 eV below one group's measured value, and the barrier for holes is 1.01 eV above one group's measured value. This design may miss by another amount.", "quench_ps": 13.8, "partly_crystallised": false, "strongest_bragg_peak_of_the_cations": 0.196, "barriers_ev": {"electrons": -0.451, "holes": 3.14}, "r2scan_gap_at_one_k_point_ev": 1.061, "largest_force_left_ev_angstrom": 0.063, "structure_from_learned_potential": {"lattice_angstrom": [[9.228, 5.328, 0.0], [-9.228, 5.328, 0.0], [0.0, 0.0, 45.045]], "sites_fractional": [["Si", 0.9966, 0.4968, 0.6064], ["Si", 0.1652, 0.8303, 0.6072], ["Si", 0.0018, 0.0002, 0.6098], ["Si", 0.1681, 0.34, 0.6102], ["Si", 0.3361, 0.6658, 0.6096], ["Si", 0.3316, 0.1653, 0.6077], ["Si", 0.5052, 0.5028, 0.6084], ["Si", 0.6702, 0.8361, 0.608], ["Si", 0.501, 0.0019, 0.608], ["Si", 0.6657, 0.3328, 0.606], ["Si", 0.8343, 0.6685, 0.6065], ["Si", 0.8334, 0.1698, 0.6081], ["C", 0.1669, 0.6647, 0.5948], ["C", 0.3326, 0.9981, 0.5943], ["C", 0.1658, 0.1689, 0.596], ["C", 0.3363, 0.5011, 0.5948], ["C", 0.5016, 0.8348, 0.5953], ["C", 0.4983, 0.3317, 0.594], ["C", 0.6694, 0.6707, 0.5936], ["C", 0.8371, 0.0035, 0.5952], ["C", 0.6667, 0.1666, 0.5934], ["C", 0.8319, 0.5006, 0.5931], ["C", 0.0013, 0.8352, 0.5939], ["C", 0.9998, 0.3329, 0.594], ["Si", 0.1669, 0.6662, 0.5526], ["Si", 0.3333, 0.9995, 0.5523], ["Si", 0.1661, 0.1673, 0.5532], ["Si", 0.3337, 0.5001, 0.553], ["Si", 0.5001, 0.8333, 0.5529], ["Si", 0.4992, 0.3329, 0.5523], ["Si", 0.6668, 0.6675, 0.5522], ["Si", 0.8345, 0.0008, 0.5528], ["Si", 0.6666, 0.1664, 0.552], ["Si", 0.8329, 0.5001, 0.5517], ["Si", 0.0001, 0.834, 0.5522], ["Si", 0.0001, 0.333, 0.5524], ["C", 0.1667, 0.5, 0.5386], ["C", 0.3333, 0.8333, 0.5386], ["C", 0.1667, 1.0, 0.5386], ["C", 0.3333, 0.3333, 0.5386], ["C", 0.5, 0.6667, 0.5386], ["C", 0.5, 0.1667, 0.5386], ["C", 0.6667, 0.5, 0.5386], ["C", 0.8333, 0.8333, 0.5386], ["C", 0.6667, 1.0, 0.5386], ["C", 0.8333, 0.3333, 0.5386], ["C", 0.0, 0.6667, 0.5386], ["C", 0.0, 0.1667, 0.5386], ["Si", 0.1667, 0.5, 0.4966], ["Si", 0.3333, 0.8333, 0.4966], ["Si", 0.1667, 1.0, 0.4966], ["Si", 0.3333, 0.3333, 0.4966], ["Si", 0.5, 0.6667, 0.4966], ["Si", 0.5, 0.1667, 0.4966], ["Si", 0.6667, 0.5, 0.4966], ["Si", 0.8333, 0.8333, 0.4966], ["Si", 0.6667, 1.0, 0.4966], ["Si", 0.8333, 0.3333, 0.4966], ["Si", 0.0, 0.6667, 0.4966], ["Si", 0.0, 0.1667, 0.4966], ["C", 0.1667, 0.6667, 0.4826], ["C", 0.3333, 0.0, 0.4826], ["C", 0.1667, 0.1667, 0.4826], ["C", 0.3333, 0.5, 0.4826], ["C", 0.5, 0.8333, 0.4826], ["C", 0.5, 0.3333, 0.4826], ["C", 0.6667, 0.6667, 0.4826], ["C", 0.8333, 0.0, 0.4826], ["C", 0.6667, 0.1667, 0.4826], ["C", 0.8333, 0.5, 0.4826], ["C", 0.0, 0.8333, 0.4826], ["C", 0.0, 0.3333, 0.4826], ["Si", 0.1667, 0.6667, 0.4407], ["Si", 0.3333, 0.0, 0.4407], ["Si", 0.1667, 0.1667, 0.4407], ["Si", 0.3333, 0.5, 0.4407], ["Si", 0.5, 0.8333, 0.4407], ["Si", 0.5, 0.3333, 0.4407], ["Si", 0.6667, 0.6667, 0.4407], ["Si", 0.8333, 0.0, 0.4407], ["Si", 0.6667, 0.1667, 0.4407], ["Si", 0.8333, 0.5, 0.4407], ["Si", 0.0, 0.8333, 0.4407], ["Si", 0.0, 0.3333, 0.4407], ["C", 1.0, 0.5, 0.4268], ["C", 0.1667, 0.8333, 0.4268], ["C", 0.0, 0.0, 0.4268], ["C", 0.1667, 0.3333, 0.4268], ["C", 0.3333, 0.6667, 0.4268], ["C", 0.3333, 0.1667, 0.4268], ["C", 0.5, 0.5, 0.4268], ["C", 0.6667, 0.8333, 0.4268], ["C", 0.5, 1.0, 0.4268], ["C", 0.6667, 0.3333, 0.4268], ["C", 0.8333, 0.6667, 0.4268], ["C", 0.8333, 0.1667, 0.4268], ["Si", 1.0, 0.5, 0.3848], ["Si", 0.1667, 0.8333, 0.3848], ["Si", 0.0, 0.0, 0.3848], ["Si", 0.1667, 0.3333, 0.3848], ["Si", 0.3333, 0.6667, 0.3848], ["Si", 0.3333, 0.1667, 0.3848], ["Si", 0.5, 0.5, 0.3848], ["Si", 0.6667, 0.8333, 0.3848], ["Si", 0.5, 1.0, 0.3848], ["Si", 0.6667, 0.3333, 0.3848], ["Si", 0.8333, 0.6667, 0.3848], ["Si", 0.8333, 0.1667, 0.3848], ["C", 0.1667, 0.6667, 0.3708], ["C", 0.3333, 0.0, 0.3708], ["C", 0.1667, 0.1667, 0.3708], ["C", 0.3333, 0.5, 0.3708], ["C", 0.5, 0.8333, 0.3708], ["C", 0.5, 0.3333, 0.3708], ["C", 0.6667, 0.6667, 0.3708], ["C", 0.8333, 0.0, 0.3708], ["C", 0.6667, 0.1667, 0.3708], ["C", 0.8333, 0.5, 0.3708], ["C", 0.0, 0.8333, 0.3708], ["C", 0.0, 0.3333, 0.3708], ["H", 0.1667, 0.6667, 0.347], ["H", 0.3333, 0.0, 0.347], ["H", 0.1667, 0.1667, 0.347], ["H", 0.3333, 0.5, 0.347], ["H", 0.5, 0.8333, 0.347], ["H", 0.5, 0.3333, 0.347], ["H", 0.6667, 0.6667, 0.347], ["H", 0.8333, 0.0, 0.347], ["H", 0.6667, 0.1667, 0.347], ["H", 0.8333, 0.5, 0.347], ["H", 0.0, 0.8333, 0.347], ["H", 0.0, 0.3333, 0.347], ["Si", 0.0008, 0.5031, 0.9994], ["Si", 0.1679, 0.8425, 0.9991], ["Si", 0.9966, 0.9988, 0.9976], ["Si", 0.1673, 0.3356, 0.9993], ["Si", 0.3386, 0.6662, 0.0004], ["Si", 0.3369, 0.1691, 0.9995], ["Si", 0.4983, 0.4976, 0.999], ["Si", 0.6667, 0.8369, 0.9998], ["Si", 0.4989, 0.9993, 0.0017], ["Si", 0.6657, 0.3347, 0.999], ["Si", 0.8333, 0.6678, 0.9986], ["Si", 0.8346, 0.169, 0.9991], ["C", 0.1698, 0.6715, 0.012], ["C", 0.3344, 0.0032, 0.0148], ["C", 0.1659, 0.1656, 0.0121], ["C", 0.3341, 0.4995, 0.0146], ["C", 0.5008, 0.8341, 0.015], ["C", 0.5015, 0.3345, 0.0139], ["C", 0.6653, 0.6676, 0.0126], ["C", 0.8343, 0.0028, 0.0133], ["C", 0.6677, 0.1685, 0.0133], ["C", 0.8323, 0.5007, 0.0135], ["C", 0.999, 0.8351, 0.0134], ["C", 0.9996, 0.3347, 0.0137], ["Si", 0.1671, 0.6676, 0.0551], ["Si", 0.3331, 0.0005, 0.0561], ["Si", 0.1663, 0.166, 0.0549], ["Si", 0.3336, 0.4998, 0.0559], ["Si", 0.5001, 0.8331, 0.0563], ["Si", 0.5004, 0.3336, 0.0557], ["Si", 0.6662, 0.6667, 0.0551], ["Si", 0.8339, 0.0007, 0.0555], ["Si", 0.6673, 0.1675, 0.0556], ["Si", 0.8329, 0.5, 0.0554], ["Si", 0.9998, 0.8338, 0.0553], ["Si", 0.9997, 0.3334, 0.0555], ["C", 0.1667, 0.5, 0.0697], ["C", 0.3333, 0.8333, 0.0697], ["C", 0.1667, 1.0, 0.0697], ["C", 0.3333, 0.3333, 0.0697], ["C", 0.5, 0.6667, 0.0697], ["C", 0.5, 0.1667, 0.0697], ["C", 0.6667, 0.5, 0.0697], ["C", 0.8333, 0.8333, 0.0697], ["C", 0.6667, 1.0, 0.0697], ["C", 0.8333, 0.3333, 0.0697], ["C", 0.0, 0.6667, 0.0697], ["C", 0.0, 0.1667, 0.0697], ["Si", 0.1667, 0.5, 0.1118], ["Si", 0.3333, 0.8333, 0.1118], ["Si", 0.1667, 1.0, 0.1118], ["Si", 0.3333, 0.3333, 0.1118], ["Si", 0.5, 0.6667, 0.1118], ["Si", 0.5, 0.1667, 0.1118], ["Si", 0.6667, 0.5, 0.1118], ["Si", 0.8333, 0.8333, 0.1118], ["Si", 0.6667, 1.0, 0.1118], ["Si", 0.8333, 0.3333, 0.1118], ["Si", 0.0, 0.6667, 0.1118], ["Si", 0.0, 0.1667, 0.1118], ["C", 0.1667, 0.6667, 0.1258], ["C", 0.3333, 0.0, 0.1258], ["C", 0.1667, 0.1667, 0.1258], ["C", 0.3333, 0.5, 0.1258], ["C", 0.5, 0.8333, 0.1258], ["C", 0.5, 0.3333, 0.1258], ["C", 0.6667, 0.6667, 0.1258], ["C", 0.8333, 0.0, 0.1258], ["C", 0.6667, 0.1667, 0.1258], ["C", 0.8333, 0.5, 0.1258], ["C", 0.0, 0.8333, 0.1258], ["C", 0.0, 0.3333, 0.1258], ["Si", 0.1667, 0.6667, 0.1677], ["Si", 0.3333, 0.0, 0.1677], ["Si", 0.1667, 0.1667, 0.1677], ["Si", 0.3333, 0.5, 0.1677], ["Si", 0.5, 0.8333, 0.1677], ["Si", 0.5, 0.3333, 0.1677], ["Si", 0.6667, 0.6667, 0.1677], ["Si", 0.8333, 0.0, 0.1677], ["Si", 0.6667, 0.1667, 0.1677], ["Si", 0.8333, 0.5, 0.1677], ["Si", 0.0, 0.8333, 0.1677], ["Si", 0.0, 0.3333, 0.1677], ["C", 1.0, 0.5, 0.1815], ["C", 0.1667, 0.8333, 0.1815], ["C", 0.0, 0.0, 0.1815], ["C", 0.1667, 0.3333, 0.1815], ["C", 0.3333, 0.6667, 0.1815], ["C", 0.3333, 0.1667, 0.1815], ["C", 0.5, 0.5, 0.1815], ["C", 0.6667, 0.8333, 0.1815], ["C", 0.5, 1.0, 0.1815], ["C", 0.6667, 0.3333, 0.1815], ["C", 0.8333, 0.6667, 0.1815], ["C", 0.8333, 0.1667, 0.1815], ["Si", 1.0, 0.5, 0.2236], ["Si", 0.1667, 0.8333, 0.2236], ["Si", 0.0, 0.0, 0.2236], ["Si", 0.1667, 0.3333, 0.2236], ["Si", 0.3333, 0.6667, 0.2236], ["Si", 0.3333, 0.1667, 0.2236], ["Si", 0.5, 0.5, 0.2236], ["Si", 0.6667, 0.8333, 0.2236], ["Si", 0.5, 1.0, 0.2236], ["Si", 0.6667, 0.3333, 0.2236], ["Si", 0.8333, 0.6667, 0.2236], ["Si", 0.8333, 0.1667, 0.2236], ["C", 0.1667, 0.6667, 0.2376], ["C", 0.3333, 0.0, 0.2376], ["C", 0.1667, 0.1667, 0.2376], ["C", 0.3333, 0.5, 0.2376], ["C", 0.5, 0.8333, 0.2376], ["C", 0.5, 0.3333, 0.2376], ["C", 0.6667, 0.6667, 0.2376], ["C", 0.8333, 0.0, 0.2376], ["C", 0.6667, 0.1667, 0.2376], ["C", 0.8333, 0.5, 0.2376], ["C", 0.0, 0.8333, 0.2376], ["C", 0.0, 0.3333, 0.2376], ["H", 0.1667, 0.6667, 0.2613], ["H", 0.3333, 0.0, 0.2613], ["H", 0.1667, 0.1667, 0.2613], ["H", 0.3333, 0.5, 0.2613], ["H", 0.5, 0.8333, 0.2613], ["H", 0.5, 0.3333, 0.2613], ["H", 0.6667, 0.6667, 0.2613], ["H", 0.8333, 0.0, 0.2613], ["H", 0.6667, 0.1667, 0.2613], ["H", 0.8333, 0.5, 0.2613], ["H", 0.0, 0.8333, 0.2613], ["H", 0.0, 0.3333, 0.2613], ["O", 0.36, 0.5534, 0.8679], ["O", 0.9222, 0.327, 0.7008], ["O", 0.7477, 0.948, 0.696], ["O", 0.3395, 0.6663, 0.6453], ["Al", 0.826, 0.336, 0.6668], ["O", 0.3833, 0.0984, 0.8437], ["O", 0.3362, 0.8388, 0.9238], ["O", 0.4384, 0.2753, 0.7897], ["Al", 0.1872, 0.4962, 0.8813], ["O", 0.5118, 0.0196, 0.6448], ["O", 0.6291, 0.9715, 0.9174], ["O", 0.6539, 0.1752, 0.6877], ["O", 0.9709, 0.9845, 0.961], ["O", 0.3321, 0.0355, 0.6896], ["Al", 0.1665, 0.692, 0.913], ["Ga", 0.3012, 0.1237, 0.7626], ["Ga", 0.0514, 0.9079, 0.8218], ["Ga", 0.7522, 0.6149, 0.7287], ["Al", 0.6858, 0.9795, 0.8249], ["Al", 0.4749, 0.3261, 0.9363], ["Ga", 0.6296, 0.9024, 0.731], ["O", 0.8946, 0.1201, 0.8992], ["Al", 0.4334, 0.3822, 0.7123], ["O", 0.4768, 0.9032, 0.7145], ["Ga", 0.753, 0.2197, 0.7243], ["O", 0.8268, 0.1448, 0.8392], ["O", 0.8756, 0.7597, 0.8083], ["O", 0.5558, 0.504, 0.8498], ["Ga", 0.5041, 0.5314, 0.8931], ["O", 0.1636, 0.8203, 0.8306], ["Ga", 0.0048, 0.6552, 0.6666], ["O", 0.7305, 0.4567, 0.7946], ["O", 0.8538, 0.5612, 0.854], ["Al", 0.1528, 0.4658, 0.7887], ["O", 0.2173, 0.9315, 0.7449], ["Ga", 0.2363, 0.517, 0.6713], ["O", 0.3681, 0.6639, 0.9642], ["O", 0.1753, 0.3501, 0.964], ["O", 0.9387, 0.6286, 0.7387], ["Al", 0.4891, 0.173, 0.6686], ["O", 0.7585, 0.3563, 0.7491], ["O", 0.0196, 0.8485, 0.6915], ["Al", 0.1736, 0.9815, 0.6662], ["O", 0.0456, 0.4661, 0.7565], ["O", 0.3599, 0.1691, 0.9631], ["Al", 0.4931, 0.8326, 0.943], ["O", 0.6595, 0.8573, 0.9637], ["O", 0.1632, 0.3573, 0.6457], ["O", 0.0417, 0.5377, 0.8091], ["O", 0.5859, 0.7537, 0.7561], ["O", 0.5262, 0.3444, 0.6856], ["O", 0.5107, 0.6946, 0.912], ["Ga", 0.4927, 0.1166, 0.88], ["Ga", 0.0401, 0.2138, 0.8355], ["O", 0.0491, 0.3495, 0.8624], ["Al", 0.3284, 0.194, 0.8209], ["O", 0.286, 0.4664, 0.7603], ["O", 0.1472, 0.6346, 0.8728], ["O", 0.8366, 0.6711, 0.963], ["Al", 0.5937, 0.3325, 0.7663], ["Al", 0.3683, 0.9241, 0.8348], ["O", 0.4297, 0.1432, 0.9151], ["O", 0.8655, 0.3868, 0.9062], ["O", 0.7061, 0.6582, 0.692], ["O", 0.4829, 0.9814, 0.9655], ["Al", 0.4528, 0.6013, 0.7766], ["Ga", 0.9585, 0.8138, 0.9378], ["O", 0.1752, 0.8792, 0.9633], ["O", 0.8464, 0.8644, 0.912], ["Al", 0.3911, 0.4911, 0.8355], ["O", 0.3315, 0.5717, 0.8079], ["Ga", 0.8691, 0.9599, 0.8773], ["O", 0.8333, 0.1737, 0.9615], ["Al", 0.3472, 0.9985, 0.9437], ["Al", 0.3853, 0.9923, 0.7235], ["O", 0.1978, 0.5363, 0.9188], ["Al", 0.7534, 0.4381, 0.8854], ["Ga", 0.8486, 0.239, 0.8773], ["O", 0.799, 0.9668, 0.7945], ["O", 0.8499, 0.8041, 0.7475], ["Ga", 0.9034, 0.4896, 0.7783], ["O", 0.4836, 0.1494, 0.7464], ["O", 0.4463, 0.9257, 0.8695], ["O", 0.4803, 0.4734, 0.9629], ["O", 0.6645, 0.331, 0.9616], ["O", 0.6752, 0.2574, 0.8686], ["O", 0.8193, 0.178, 0.6449], ["O", 0.3574, 0.3852, 0.9157], ["Al", 0.7534, 0.7887, 0.7823], ["O", 0.5741, 0.4656, 0.741], ["O", 0.1509, 0.8249, 0.6443], ["Ga", 0.8387, 0.347, 0.9461], ["O", 0.2593, 0.3024, 0.8329], ["O", 0.1371, 0.6133, 0.6902], ["O", 0.536, 0.5121, 0.6432], ["O", 0.8296, 0.5003, 0.6847], ["O", 0.2949, 0.2324, 0.7311], ["O", 0.3024, 0.4403, 0.7013], ["Ga", 0.8232, 0.8438, 0.6736], ["Ga", 0.5497, 0.8438, 0.886], ["O", 0.6876, 0.8571, 0.6445], ["O", 0.0314, 0.2699, 0.7958], ["Ga", 0.1787, 0.3182, 0.7337], ["O", 0.0084, 0.9852, 0.6471], ["O", 0.5117, 0.9378, 0.813], ["O", 0.0374, 0.7453, 0.9115], ["O", 0.6669, 0.3319, 0.6429], ["O", 0.9932, 0.4992, 0.9634], ["O", 0.184, 0.0581, 0.7976], ["Ga", 0.0046, 0.5082, 0.7193], ["Al", 0.9059, 0.1251, 0.7713], ["O", 0.012, 0.0241, 0.8473], ["Ga", 0.7204, 0.5722, 0.8253], ["Ga", 0.8103, 0.0024, 0.9363], ["Al", 0.3096, 0.4877, 0.9423], ["O", 0.8377, 0.6665, 0.6433], ["O", 0.3257, 0.1423, 0.644], ["Ga", 0.6619, 0.0092, 0.6671], ["Ga", 0.03, 0.8355, 0.7333], ["Al", 0.0442, 0.6315, 0.843], ["O", 0.6853, 0.8682, 0.8561], ["Al", 0.6711, 0.5064, 0.6662], ["O", 0.6218, 0.4514, 0.9066], ["O", 0.9763, 0.4859, 0.6427], ["O", 0.0184, 0.1522, 0.7415], ["O", 0.6048, 0.6244, 0.7979], ["O", 0.7436, 0.084, 0.75]]}, "structure_after_r2scan": {"lattice_angstrom": [[9.228, 5.328, 0.0], [-9.228, 5.328, 0.0], [0.0, 0.0, 45.045]], "sites_fractional": [["Si", 0.9954, 0.4935, 0.6064], ["Si", 0.1637, 0.8284, 0.6078], ["Si", 0.001, 0.9986, 0.6098], ["Si", 0.1675, 0.3374, 0.6104], ["Si", 0.3351, 0.6638, 0.6101], ["Si", 0.3307, 0.1633, 0.6081], ["Si", 0.5042, 0.5005, 0.609], ["Si", 0.6694, 0.8339, 0.6083], ["Si", 0.4995, 0.9997, 0.6082], ["Si", 0.6647, 0.3307, 0.6064], ["Si", 0.8333, 0.6661, 0.6069], ["Si", 0.8325, 0.1673, 0.6082], ["C", 0.1659, 0.663, 0.5953], ["C", 0.3312, 0.9961, 0.5947], ["C", 0.1655, 0.1673, 0.5961], ["C", 0.3359, 0.4995, 0.5952], ["C", 0.5005, 0.8329, 0.5956], ["C", 0.4976, 0.33, 0.5944], ["C", 0.6684, 0.6684, 0.5941], ["C", 0.836, 0.0014, 0.5953], ["C", 0.6658, 0.1649, 0.5937], ["C", 0.8311, 0.4985, 0.5933], ["C", 0.0003, 0.8331, 0.5942], ["C", 0.9992, 0.3304, 0.5941], ["Si", 0.1668, 0.666, 0.5527], ["Si", 0.333, 0.999, 0.5525], ["Si", 0.1662, 0.1671, 0.5532], ["Si", 0.3338, 0.4998, 0.5531], ["Si", 0.4999, 0.8329, 0.5529], ["Si", 0.499, 0.3325, 0.5525], ["Si", 0.6668, 0.6672, 0.5524], ["Si", 0.8344, 0.0006, 0.5528], ["Si", 0.6665, 0.1662, 0.5521], ["Si", 0.8326, 0.4997, 0.5518], ["Si", 0.9999, 0.8336, 0.5523], ["Si", 0.9999, 0.3324, 0.5524], ["C", 0.1667, 0.5, 0.5386], ["C", 0.3333, 0.8333, 0.5386], ["C", 0.1667, 1.0, 0.5386], ["C", 0.3333, 0.3333, 0.5386], ["C", 0.5, 0.6667, 0.5386], ["C", 0.5, 0.1667, 0.5386], ["C", 0.6667, 0.5, 0.5386], ["C", 0.8333, 0.8333, 0.5386], ["C", 0.6667, 1.0, 0.5386], ["C", 0.8333, 0.3333, 0.5386], ["C", 0.0, 0.6667, 0.5386], ["C", 0.0, 0.1667, 0.5386], ["Si", 0.1667, 0.5, 0.4966], ["Si", 0.3333, 0.8333, 0.4966], ["Si", 0.1667, 1.0, 0.4966], ["Si", 0.3333, 0.3333, 0.4966], ["Si", 0.5, 0.6667, 0.4966], ["Si", 0.5, 0.1667, 0.4966], ["Si", 0.6667, 0.5, 0.4966], ["Si", 0.8333, 0.8333, 0.4966], ["Si", 0.6667, 1.0, 0.4966], ["Si", 0.8333, 0.3333, 0.4966], ["Si", 0.0, 0.6667, 0.4966], ["Si", 0.0, 0.1667, 0.4966], ["C", 0.1667, 0.6667, 0.4826], ["C", 0.3333, 0.0, 0.4826], ["C", 0.1667, 0.1667, 0.4826], ["C", 0.3333, 0.5, 0.4826], ["C", 0.5, 0.8333, 0.4826], ["C", 0.5, 0.3333, 0.4826], ["C", 0.6667, 0.6667, 0.4826], ["C", 0.8333, 0.0, 0.4826], ["C", 0.6667, 0.1667, 0.4826], ["C", 0.8333, 0.5, 0.4826], ["C", 0.0, 0.8333, 0.4826], ["C", 0.0, 0.3333, 0.4826], ["Si", 0.1667, 0.6667, 0.4407], ["Si", 0.3333, 0.0, 0.4407], ["Si", 0.1667, 0.1667, 0.4407], ["Si", 0.3333, 0.5, 0.4407], ["Si", 0.5, 0.8333, 0.4407], ["Si", 0.5, 0.3333, 0.4407], ["Si", 0.6667, 0.6667, 0.4407], ["Si", 0.8333, 0.0, 0.4407], ["Si", 0.6667, 0.1667, 0.4407], ["Si", 0.8333, 0.5, 0.4407], ["Si", 0.0, 0.8333, 0.4407], ["Si", 0.0, 0.3333, 0.4407], ["C", 1.0, 0.5, 0.4268], ["C", 0.1667, 0.8333, 0.4268], ["C", 0.0, 0.0, 0.4268], ["C", 0.1667, 0.3333, 0.4268], ["C", 0.3333, 0.6667, 0.4268], ["C", 0.3333, 0.1667, 0.4268], ["C", 0.5, 0.5, 0.4268], ["C", 0.6667, 0.8333, 0.4268], ["C", 0.5, 1.0, 0.4268], ["C", 0.6667, 0.3333, 0.4268], ["C", 0.8333, 0.6667, 0.4268], ["C", 0.8333, 0.1667, 0.4268], ["Si", 1.0, 0.5, 0.3848], ["Si", 0.1667, 0.8333, 0.3848], ["Si", 0.0, 0.0, 0.3848], ["Si", 0.1667, 0.3333, 0.3848], ["Si", 0.3333, 0.6667, 0.3848], ["Si", 0.3333, 0.1667, 0.3848], ["Si", 0.5, 0.5, 0.3848], ["Si", 0.6667, 0.8333, 0.3848], ["Si", 0.5, 1.0, 0.3848], ["Si", 0.6667, 0.3333, 0.3848], ["Si", 0.8333, 0.6667, 0.3848], ["Si", 0.8333, 0.1667, 0.3848], ["C", 0.1667, 0.6667, 0.3708], ["C", 0.3333, 0.0, 0.3708], ["C", 0.1667, 0.1667, 0.3708], ["C", 0.3333, 0.5, 0.3708], ["C", 0.5, 0.8333, 0.3708], ["C", 0.5, 0.3333, 0.3708], ["C", 0.6667, 0.6667, 0.3708], ["C", 0.8333, 0.0, 0.3708], ["C", 0.6667, 0.1667, 0.3708], ["C", 0.8333, 0.5, 0.3708], ["C", 0.0, 0.8333, 0.3708], ["C", 0.0, 0.3333, 0.3708], ["H", 0.1667, 0.6667, 0.347], ["H", 0.3333, 0.0, 0.347], ["H", 0.1667, 0.1667, 0.347], ["H", 0.3333, 0.5, 0.347], ["H", 0.5, 0.8333, 0.347], ["H", 0.5, 0.3333, 0.347], ["H", 0.6667, 0.6667, 0.347], ["H", 0.8333, 0.0, 0.347], ["H", 0.6667, 0.1667, 0.347], ["H", 0.8333, 0.5, 0.347], ["H", 0.0, 0.8333, 0.347], ["H", 0.0, 0.3333, 0.347], ["Si", 0.0003, 0.5022, 0.9998], ["Si", 0.1668, 0.8413, 0.9995], ["Si", 0.9959, 0.9981, 0.9982], ["Si", 0.1668, 0.3354, 0.9996], ["Si", 0.3377, 0.6653, 0.0009], ["Si", 0.3362, 0.1684, 0.0001], ["Si", 0.4976, 0.4969, 0.9996], ["Si", 0.6661, 0.8361, 0.0004], ["Si", 0.4981, 0.9984, 0.0022], ["Si", 0.6654, 0.334, 0.9996], ["Si", 0.8331, 0.6672, 0.9991], ["Si", 0.8339, 0.1678, 0.9999], ["C", 0.1693, 0.6709, 0.012], ["C", 0.3337, 0.0022, 0.0149], ["C", 0.1655, 0.1654, 0.0122], ["C", 0.3336, 0.499, 0.0148], ["C", 0.5001, 0.8333, 0.0152], ["C", 0.5011, 0.334, 0.0141], ["C", 0.665, 0.6669, 0.0127], ["C", 0.8337, 0.002, 0.0136], ["C", 0.6669, 0.1674, 0.0135], ["C", 0.8322, 0.5003, 0.0137], ["C", 0.9986, 0.8344, 0.0137], ["C", 0.9994, 0.3341, 0.0139], ["Si", 0.167, 0.6675, 0.0551], ["Si", 0.3329, 0.0003, 0.0562], ["Si", 0.1661, 0.1659, 0.055], ["Si", 0.3335, 0.4997, 0.056], ["Si", 0.4999, 0.8328, 0.0564], ["Si", 0.5004, 0.3336, 0.0558], ["Si", 0.666, 0.6664, 0.0552], ["Si", 0.8338, 0.0006, 0.0557], ["Si", 0.6671, 0.1672, 0.0557], ["Si", 0.8327, 0.4999, 0.0555], ["Si", 0.9997, 0.8337, 0.0555], ["Si", 0.9997, 0.3332, 0.0556], ["C", 0.1667, 0.5, 0.0697], ["C", 0.3333, 0.8333, 0.0697], ["C", 0.1667, 1.0, 0.0697], ["C", 0.3333, 0.3333, 0.0697], ["C", 0.5, 0.6667, 0.0697], ["C", 0.5, 0.1667, 0.0697], ["C", 0.6667, 0.5, 0.0697], ["C", 0.8333, 0.8333, 0.0697], ["C", 0.6667, 1.0, 0.0697], ["C", 0.8333, 0.3333, 0.0697], ["C", 0.0, 0.6667, 0.0697], ["C", 0.0, 0.1667, 0.0697], ["Si", 0.1667, 0.5, 0.1118], ["Si", 0.3333, 0.8333, 0.1118], ["Si", 0.1667, 1.0, 0.1118], ["Si", 0.3333, 0.3333, 0.1118], ["Si", 0.5, 0.6667, 0.1118], ["Si", 0.5, 0.1667, 0.1118], ["Si", 0.6667, 0.5, 0.1118], ["Si", 0.8333, 0.8333, 0.1118], ["Si", 0.6667, 1.0, 0.1118], ["Si", 0.8333, 0.3333, 0.1118], ["Si", 0.0, 0.6667, 0.1118], ["Si", 0.0, 0.1667, 0.1118], ["C", 0.1667, 0.6667, 0.1258], ["C", 0.3333, 0.0, 0.1258], ["C", 0.1667, 0.1667, 0.1258], ["C", 0.3333, 0.5, 0.1258], ["C", 0.5, 0.8333, 0.1258], ["C", 0.5, 0.3333, 0.1258], ["C", 0.6667, 0.6667, 0.1258], ["C", 0.8333, 0.0, 0.1258], ["C", 0.6667, 0.1667, 0.1258], ["C", 0.8333, 0.5, 0.1258], ["C", 0.0, 0.8333, 0.1258], ["C", 0.0, 0.3333, 0.1258], ["Si", 0.1667, 0.6667, 0.1677], ["Si", 0.3333, 0.0, 0.1677], ["Si", 0.1667, 0.1667, 0.1677], ["Si", 0.3333, 0.5, 0.1677], ["Si", 0.5, 0.8333, 0.1677], ["Si", 0.5, 0.3333, 0.1677], ["Si", 0.6667, 0.6667, 0.1677], ["Si", 0.8333, 0.0, 0.1677], ["Si", 0.6667, 0.1667, 0.1677], ["Si", 0.8333, 0.5, 0.1677], ["Si", 0.0, 0.8333, 0.1677], ["Si", 0.0, 0.3333, 0.1677], ["C", 1.0, 0.5, 0.1815], ["C", 0.1667, 0.8333, 0.1815], ["C", 0.0, 0.0, 0.1815], ["C", 0.1667, 0.3333, 0.1815], ["C", 0.3333, 0.6667, 0.1815], ["C", 0.3333, 0.1667, 0.1815], ["C", 0.5, 0.5, 0.1815], ["C", 0.6667, 0.8333, 0.1815], ["C", 0.5, 1.0, 0.1815], ["C", 0.6667, 0.3333, 0.1815], ["C", 0.8333, 0.6667, 0.1815], ["C", 0.8333, 0.1667, 0.1815], ["Si", 1.0, 0.5, 0.2236], ["Si", 0.1667, 0.8333, 0.2236], ["Si", 0.0, 0.0, 0.2236], ["Si", 0.1667, 0.3333, 0.2236], ["Si", 0.3333, 0.6667, 0.2236], ["Si", 0.3333, 0.1667, 0.2236], ["Si", 0.5, 0.5, 0.2236], ["Si", 0.6667, 0.8333, 0.2236], ["Si", 0.5, 1.0, 0.2236], ["Si", 0.6667, 0.3333, 0.2236], ["Si", 0.8333, 0.6667, 0.2236], ["Si", 0.8333, 0.1667, 0.2236], ["C", 0.1667, 0.6667, 0.2376], ["C", 0.3333, 0.0, 0.2376], ["C", 0.1667, 0.1667, 0.2376], ["C", 0.3333, 0.5, 0.2376], ["C", 0.5, 0.8333, 0.2376], ["C", 0.5, 0.3333, 0.2376], ["C", 0.6667, 0.6667, 0.2376], ["C", 0.8333, 0.0, 0.2376], ["C", 0.6667, 0.1667, 0.2376], ["C", 0.8333, 0.5, 0.2376], ["C", 0.0, 0.8333, 0.2376], ["C", 0.0, 0.3333, 0.2376], ["H", 0.1667, 0.6667, 0.2613], ["H", 0.3333, 0.0, 0.2613], ["H", 0.1667, 0.1667, 0.2613], ["H", 0.3333, 0.5, 0.2613], ["H", 0.5, 0.8333, 0.2613], ["H", 0.5, 0.3333, 0.2613], ["H", 0.6667, 0.6667, 0.2613], ["H", 0.8333, 0.0, 0.2613], ["H", 0.6667, 0.1667, 0.2613], ["H", 0.8333, 0.5, 0.2613], ["H", 0.0, 0.8333, 0.2613], ["H", 0.0, 0.3333, 0.2613], ["O", 0.3708, 0.5604, 0.8663], ["O", 0.9155, 0.3204, 0.7018], ["O", 0.737, 0.9393, 0.6967], ["O", 0.3382, 0.6637, 0.646], ["Al", 0.8225, 0.3286, 0.667], ["O", 0.3768, 0.0954, 0.8446], ["O", 0.3351, 0.8361, 0.9243], ["O", 0.4332, 0.2685, 0.7905], ["Al", 0.1973, 0.499, 0.8805], ["O", 0.5086, 0.0154, 0.6452], ["O", 0.6286, 0.9681, 0.9177], ["O", 0.648, 0.1665, 0.6883], ["O", 0.9685, 0.9817, 0.9615], ["O", 0.3249, 0.0299, 0.6905], ["Al", 0.1674, 0.6881, 0.9131], ["Ga", 0.2933, 0.1195, 0.7637], ["Ga", 0.0424, 0.9041, 0.8225], ["Ga", 0.7428, 0.6127, 0.7297], ["Al", 0.6823, 0.9796, 0.8265], ["Al", 0.4755, 0.3253, 0.9373], ["Ga", 0.6201, 0.8963, 0.7317], ["O", 0.896, 0.1188, 0.9004], ["Al", 0.4275, 0.3765, 0.7124], ["O", 0.4585, 0.8879, 0.7183], ["Ga", 0.7459, 0.2134, 0.7249], ["O", 0.8261, 0.1425, 0.841], ["O", 0.8574, 0.7548, 0.8112], ["O", 0.5591, 0.4967, 0.8513], ["Ga", 0.5054, 0.5288, 0.8933], ["O", 0.1556, 0.8176, 0.8314], ["Ga", 0.0028, 0.645, 0.6652], ["O", 0.7228, 0.4616, 0.7943], ["O", 0.8546, 0.5564, 0.8557], ["Al", 0.1393, 0.4615, 0.789], ["O", 0.205, 0.9265, 0.746], ["Ga", 0.2338, 0.512, 0.6711], ["O", 0.3684, 0.663, 0.9646], ["O", 0.1756, 0.351, 0.9642], ["O", 0.9285, 0.6258, 0.7387], ["Al", 0.4837, 0.1655, 0.6691], ["O", 0.7491, 0.3465, 0.7506], ["O", 0.0101, 0.8576, 0.6929], ["Al", 0.1671, 0.9793, 0.6667], ["O", 0.0382, 0.4689, 0.7566], ["O", 0.3607, 0.1681, 0.9637], ["Al", 0.4932, 0.8323, 0.9439], ["O", 0.6591, 0.8573, 0.9643], ["O", 0.1621, 0.3523, 0.646], ["O", 0.0282, 0.5318, 0.8095], ["O", 0.5774, 0.7485, 0.7575], ["O", 0.5236, 0.3382, 0.6866], ["O", 0.5111, 0.6908, 0.9127], ["Ga", 0.4904, 0.1137, 0.8806], ["Ga", 0.0419, 0.2159, 0.8359], ["O", 0.0528, 0.349, 0.8634], ["Al", 0.3237, 0.1935, 0.8219], ["O", 0.2728, 0.4609, 0.7606], ["O", 0.1524, 0.6349, 0.8724], ["O", 0.8366, 0.6702, 0.9634], ["Al", 0.5851, 0.3276, 0.7666], ["Al", 0.3635, 0.9222, 0.8355], ["O", 0.428, 0.1408, 0.9156], ["O", 0.8667, 0.3841, 0.9072], ["O", 0.7026, 0.653, 0.6925], ["O", 0.4808, 0.979, 0.966], ["Al", 0.4327, 0.6026, 0.7768], ["Ga", 0.96, 0.8108, 0.9383], ["O", 0.1734, 0.8789, 0.9636], ["O", 0.8485, 0.8615, 0.9122], ["Al", 0.408, 0.5061, 0.8328], ["O", 0.3129, 0.5723, 0.8079], ["Ga", 0.8673, 0.9597, 0.8781], ["O", 0.8323, 0.1714, 0.9621], ["Al", 0.346, 0.9968, 0.9443], ["Al", 0.3733, 0.9848, 0.7248], ["O", 0.2024, 0.5355, 0.9181], ["Al", 0.7528, 0.4342, 0.8871], ["Ga", 0.8514, 0.2387, 0.8787], ["O", 0.7898, 0.9617, 0.7958], ["O", 0.8372, 0.7948, 0.7505], ["Ga", 0.8942, 0.4873, 0.7782], ["O", 0.4741, 0.142, 0.7474], ["O", 0.4425, 0.923, 0.8701], ["O", 0.4775, 0.4707, 0.9634], ["O", 0.6639, 0.3297, 0.9622], ["O", 0.6739, 0.2551, 0.8702], ["O", 0.8177, 0.1731, 0.6453], ["O", 0.3579, 0.3836, 0.9158], ["Al", 0.7334, 0.7787, 0.7849], ["O", 0.567, 0.4605, 0.7415], ["O", 0.1466, 0.8215, 0.6453], ["Ga", 0.838, 0.3438, 0.9471], ["O", 0.2647, 0.3121, 0.8323], ["O", 0.1312, 0.6069, 0.6903], ["O", 0.5341, 0.5078, 0.644], ["O", 0.8296, 0.4949, 0.6852], ["O", 0.2905, 0.2304, 0.7323], ["O", 0.2967, 0.4344, 0.7016], ["Ga", 0.8208, 0.8393, 0.6741], ["Ga", 0.5443, 0.8385, 0.8866], ["O", 0.6866, 0.8529, 0.645], ["O", 0.0216, 0.2658, 0.7963], ["Ga", 0.171, 0.3118, 0.734], ["O", 0.0074, 0.9848, 0.647], ["O", 0.5084, 0.9364, 0.8141], ["O", 0.0341, 0.7354, 0.9122], ["O", 0.666, 0.329, 0.6437], ["O", 0.9927, 0.4973, 0.9638], ["O", 0.1765, 0.0561, 0.7986], ["Ga", 0.9943, 0.5052, 0.719], ["Al", 0.8974, 0.1181, 0.7723], ["O", 0.0119, 0.0254, 0.8481], ["Ga", 0.7221, 0.5653, 0.8279], ["Ga", 0.8112, 0.9992, 0.9374], ["Al", 0.3118, 0.487, 0.9427], ["O", 0.8368, 0.6612, 0.644], ["O", 0.324, 0.1391, 0.6446], ["Ga", 0.6612, 0.0046, 0.6664], ["Ga", 0.0177, 0.8344, 0.7342], ["Al", 0.0426, 0.6283, 0.8436], ["O", 0.6829, 0.8672, 0.8571], ["Al", 0.6684, 0.5002, 0.6666], ["O", 0.6232, 0.4502, 0.9082], ["O", 0.9738, 0.4777, 0.6428], ["O", 0.0131, 0.1447, 0.7429], ["O", 0.5714, 0.6163, 0.8018], ["O", 0.7373, 0.0777, 0.7504]]}, "definitions": "The barrier for holes is the channel's valence edge less the insulator's, and that for electrons is the insulator's conduction edge less the channel's. By our own rule, the glass's valence edge passes over one filled level for every 20 anions, which in oxides usually puts it 0.2 to 0.7 eV under the highest, and with nitrogen can put it further. Its conduction edge passes over up to as many empty levels that are spread over fewer than ten atoms.", "run_times": ["r²SCAN and HSE06 on the channel's crystal (8 atoms): 8 s on 16 vCPUs (Intel Xeon).", "melt, quench and vibrations of the glass with PET-MAD, 6 runs (125 atoms): 2,563 to 3,198 s each on 4 vCPUs (AMD EPYC).", "r²SCAN relaxation of the glass in the DFT code, 6 runs (125 atoms): 83 to 258 s each on 16 vCPUs (AMD EPYC).", "levels of the glass in the DFT code, once with HSE06 and twice with dielectric-dependent PBE0, 6 runs (125 atoms): 264 to 330 s each on 16 vCPUs (AMD EPYC).", "melt and quench of the insulator on the channel with PET-MAD, 10 runs (295 atoms): 912 to 1,939 s each on 16 vCPUs (AMD EPYC, Intel Xeon).", "r²SCAN relaxation of the stack in the DFT code, 10 runs (391 atoms): 160 to 506 s each on 16 vCPUs (AMD EPYC, Intel Xeon)."]}